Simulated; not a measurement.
{"formula": "Y5AuAl4", "space_group": "P4/mmm", "property": "relaxed structure and formation energy", "method": {"name": "r²SCAN", "program": "dft", "known_error": "On alloys and other crystals with few anions or none in our tests, it missed measured formation enthalpies by 0.05 eV per atom and volumes by 1.5% on average. Its competing phases and elements may have used any of our builds. Put on one zero, their energies agreed within 0.13 meV per atom in nine of ten, but about one magnetic run in fifty ended in another state."}, "notes": ["A learned potential took the relaxation's first steps, and DFT finished it. No distortion of lower symmetry was looked for, except any that an order of spins or orbitals brings, so the crystal may be unstable against one.", "The values with spin–orbit coupling rest on a further run, with no atom moved. All the others leave it out.", "The hull is built from a list of measured and predicted phases of these elements, in the same method. Most of those were relaxed by a learned potential and then loosely by DFT, which in a few left the potential's cell as it was.", "In our tests the cohesive energies of 22 transition metals missed by 0.4 eV per atom on average, and a compound carries its elements' errors in proportion.", "The states at the Fermi level are averaged over about 0.1 eV.", "A label such as Y1 counts that element's sites, in the structure's order.", "The formation energy is relative to hcp Y (ferromagnetic in r²SCAN, unlike the real metal; the moments lower that metal by about 40 meV per Y atom), fcc Au and fcc Al.", "Our list of phases has no other structure of this formula, so none was compared."], "structure": {"cell": {"a": 3.61, "c": 17.965}, "sites": [["Y", "1a", 0, 0, 0], ["Y", "2g", 0, 0, 0.1998], ["Y", "2g", 0, 0, 0.4023], ["Au", "1d", 0.5, 0.5, 0.5], ["Al", "2h", 0.5, 0.5, 0.0994], ["Al", "2h", 0.5, 0.5, 0.2991]], "relaxed_in": "r²SCAN", "before_relaxation": {"source": "a calculated one from the Alexandria database", "space_group": "P4/mmm", "cell": {"a": 3.6, "c": 18.171}, "sites": [["Y", "1a", 0, 0, 0], ["Y", "2g", 0, 0, 0.199], ["Y", "2g", 0, 0, 0.4012], ["Au", "1d", 0.5, 0.5, 0.5], ["Al", "2h", 0.5, 0.5, 0.0991], ["Al", "2h", 0.5, 0.5, 0.2987]]}}, "values": {"formation_energy_eV_per_atom": -0.525, "energy_above_hull_meV_per_atom": 53, "cohesive_energy_eV_per_atom": 4.36, "band_gap_eV": 0.0, "states_at_fermi_level_per_eV_per_atom": 0.49, "unenhanced_sommerfeld_coefficient_mJ_per_K2_per_mol_of_atoms": 1.15, "density_g_per_cm3": 5.32, "volume_Å3_per_atom": 23.41, "magnetic_order": "none", "formation_energy_with_spin_orbit_eV_per_atom": -0.531, "band_gap_with_spin_orbit_eV": 0.0, "states_at_fermi_level_with_spin_orbit_per_eV_per_atom": 0.47, "dimensions_of_bonding": 3, "is_polar": false, "nearest_neighbours_Å": {"Y–Au": 3.1, "Y–Al": 3.11}, "neighbours": {"Y1": "8 Al at 3.11 Å and 6 Y (2 at 3.59 and 4 at 3.61 Å)", "Y2": "8 Al (4 at 3.11 and 4 at 3.13 Å) and 6 Y (1 at 3.59, 4 at 3.61 and 1 at 3.64 Å)", "Y3": "4 Au at 3.10 Å, 4 Al at 3.15 Å and 6 Y (1 at 3.51, 4 at 3.61 and 1 at 3.64 Å)", "Au": "8 Y at 3.10 Å, 2 Al at 3.61 Å and 4 Au at 3.61 Å", "Al1": "8 Y (4 at 3.11 and 4 at 3.13 Å)", "Al2": "8 Y (4 at 3.11 and 4 at 3.15 Å)"}, "shortest_distances_of_other_pairs_Å": {"Al–Al": 3.57}, "lowest_mixture_of_other_formulas": [{"formula": "YAl", "space_group": "Pbcm", "share_of_atoms": 0.4, "formation_energy_eV_per_atom": -0.479, "structure_is_by_analogy": true}, {"formula": "YAl2", "space_group": "Fd-3m", "share_of_atoms": 0.3, "formation_energy_eV_per_atom": -0.581, "structure_is_from": "the Materials Project"}, {"formula": "Y2Au", "space_group": "Pnma", "share_of_atoms": 0.3, "formation_energy_eV_per_atom": -0.709, "structure_is_from": "the Materials Project"}], "energy_above_that_mixture_meV_per_atom": 53}, "notes_on_the_results": {"notes": ["No lower state came from starting with parallel or opposed spins."]}, "run_times": {"relaxation_and_ground_state": ["The learned potential PET-MAD, first guess at the structure, which DFT may not use (10 atoms): 12 s on 4 vCPUs (AMD EPYC).", "r²SCAN single point, 10 runs: from 7 s (10 atoms, 128 k-points, light settings) to 23 s (20 atoms, 64 k-points, spin-polarised, light settings) on 4 vCPUs (AMD EPYC), summing to 2.4 min.", "r²SCAN single point, 2 runs (20 atoms, spin-polarised, light settings): 9 s (81 k-points) and 12 s (64 k-points) on 16 vCPUs (AMD EPYC).", "r²SCAN relaxation (10 atoms, 162 k-points, 5 steps): 11 s on 16 vCPUs (AMD EPYC).", "r²SCAN single point with band energies (10 atoms, 256 k-points, bands at 124 k-points): 6 s on 16 vCPUs (AMD EPYC).", "r²SCAN single point with density of states (10 atoms, 98 k-points, 784-point k-mesh for the density of states): 16 s on 4 vCPUs (AMD EPYC).", "r²SCAN+SOC single point with density of states (10 atoms, 98 k-points, 784-point k-mesh for the density of states): 21 s on 16 vCPUs (AMD EPYC).", "Together these used 27 vCPU-minutes."]}}